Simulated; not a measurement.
{"formula": "Ba2Au7Ge", "space_group": "P-4m2", "property": "relaxed structure and formation energy", "method": {"name": "r²SCAN", "program": "dft", "known_error": "On alloys and other crystals with few anions or none in our tests, it missed measured formation enthalpies by 0.05 eV per atom and volumes by 1.5% on average. Its competing phases and elements may have used any of our builds. Put on one zero, their energies agreed within 0.13 meV per atom in nine of ten, but about one magnetic run in fifty ended in another state."}, "notes": ["The values with spin–orbit coupling rest on a further run, with no atom moved. All the others leave it out.", "The hull is built from a list of measured and predicted phases of these elements, in the same method. Most of those were relaxed by a learned potential and then loosely by DFT, which in a few left the potential's cell as it was.", "In our tests the cohesive energies of 22 transition metals missed by 0.4 eV per atom on average, and a compound carries its elements' errors in proportion.", "The states at the Fermi level are averaged over about 0.1 eV.", "A label such as Au1 counts that element's sites, in the structure's order.", "The formation energy is relative to bcc Ba, fcc Au and diamond Ge.", "Our list of phases has no other structure of this formula, so none was compared."], "caution": "Some of these results are doubtful; see the notes after them.", "values": {"formation_energy_eV_per_atom": -0.497, "energy_above_hull_meV_per_atom": 69, "cohesive_energy_eV_per_atom": 3.69, "band_gap_eV": 0.0, "states_at_fermi_level_per_eV_per_atom": 0.26, "unenhanced_sommerfeld_coefficient_mJ_per_K2_per_mol_of_atoms": 0.62, "density_g_per_cm3": 11.73, "volume_Å3_per_atom": 24.43, "magnetic_order": "none", "formation_energy_with_spin_orbit_eV_per_atom": -0.493, "band_gap_with_spin_orbit_eV": 0.0, "states_at_fermi_level_with_spin_orbit_per_eV_per_atom": 0.27, "dimensions_of_bonding": 3, "is_polar": false, "nearest_neighbours_Å": {"Au–Au": 2.66, "Au–Ge": 2.66, "Ba–Au": 3.5}, "neighbours": {"Ba": "15 Au at 3.50 to 3.78 Å and 2 Ge at 3.61 Å", "Au1 and Au2": "8 Au (4 at 2.79 and 4 at 3.42 Å) and 4 Ba at 3.50 Å", "Au3": "4 Au at 2.66 Å, 4 Ge at 3.42 Å and 4 Ba at 3.61 Å", "Au4": "3 Au (2 at 2.66 and 1 at 2.71 Å), 2 Ge at 2.66 Å and 5 Ba (4 at 3.77 and 1 at 3.78 Å)", "Au5": "5 Au (1 at 2.71 and 4 at 2.79 Å) and 4 Ba at 3.61 Å", "Ge": "4 Au at 2.66 Å and 4 Ba at 3.61 Å [4 more Au at 3.42 Å]"}, "lowest_mixture_of_other_formulas": [{"formula": "BaAu3Ge", "space_group": "P4/nmm", "share_of_atoms": 0.5, "formation_energy_eV_per_atom": -0.582, "structure_is_by_analogy": true}, {"formula": "BaAu5", "space_group": "P6/mmm", "share_of_atoms": 0.4, "formation_energy_eV_per_atom": -0.486, "structure_is_from": "the Materials Project"}, {"formula": "BaAu2", "space_group": "P6/mmm", "share_of_atoms": 0.1, "formation_energy_eV_per_atom": -0.816, "structure_is_from": "the Materials Project"}], "energy_above_that_mixture_meV_per_atom": 69}, "structure": {"cell": {"a": 4.841, "c": 10.424}, "sites": [["Ba", "2g", 0, 0.5, 0.243], ["Au", "1a", 0, 0, 0], ["Au", "1b", 0.5, 0.5, 0], ["Au", "1c", 0.5, 0.5, 0.5], ["Au", "2g", 0, 0.5, 0.6061], ["Au", "2g", 0, 0.5, 0.8664], ["Ge", "1d", 0, 0, 0.5]], "relaxed_in": "r²SCAN", "before_relaxation": {"source": "a guess, made by putting other elements into a known structure and scaling its cell", "space_group": "P-4m2", "cell": {"a": 4.545, "c": 11.989}, "sites": [["Ba", "2g", 0, 0.5, 0.2385], ["Au", "1a", 0, 0, 0], ["Au", "1b", 0.5, 0.5, 0], ["Au", "1c", 0.5, 0.5, 0.5], ["Au", "2g", 0, 0.5, 0.6378], ["Au", "2g", 0, 0.5, 0.8628], ["Ge", "1d", 0, 0, 0.5]]}}, "notes_on_the_results": {"notes": ["DFT reaches this structure both by itself and after a learned potential has taken the relaxation's first steps. No distortion of lower symmetry was looked for, except any that an order of spins or orbitals brings, so the crystal may be unstable against one.", "The crystal's relaxation moved far from the starting structure.", "No lower state came from starting with parallel spins."]}, "run_times": {"relaxation_and_ground_state": ["The learned potential PET-MAD, first guess at the structure, which DFT may not use (10 atoms): 15 s on 4 vCPUs (AMD EPYC).", "r²SCAN single point, 6 runs (10 atoms): from 9 s (36 k-points, spin-polarised) to 31 s (384 k-points) on 4 vCPUs (AMD EPYC), summing to 1.7 min.", "r²SCAN relaxation (10 atoms, 192 k-points, 6 steps): 16 s on 16 vCPUs (AMD EPYC).", "r²SCAN relaxation, 2 runs (10 atoms): 20 s (72 k-points, 7 steps) and 20 s (64 k-points, 5 steps) on 4 vCPUs (AMD EPYC).", "r²SCAN single point with band energies (10 atoms, 192 k-points, bands at 121 k-points): 19 s on 16 vCPUs (AMD EPYC).", "r²SCAN single point with density of states (10 atoms, 72 k-points, 576-point k-mesh for the density of states): 27 s on 4 vCPUs (AMD EPYC).", "r²SCAN+SOC single point with density of states (10 atoms, 72 k-points, 576-point k-mesh for the density of states): 47 s on 16 vCPUs (Intel Xeon).", "Together these used 34 vCPU-minutes."]}}